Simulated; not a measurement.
{"formula": "Cs3BaMg2F9", "space_group": "P-3m1", "property": "spin–orbit splittings at the band edges", "method": {"name": "r²SCAN with spin–orbit coupling", "program": "dft", "known_error": "In our tests on 11 semiconductors with no atom heavier than tellurium, r²SCAN's split-off energies were typically 5% under the measured ones (in Carrier and Wei, arXiv:cond-mat/0403409), while its gaps are usually too narrow, and its spin splittings have had only one test against measurement (Sakano et al., arXiv:1205.3005)."}, "notes": ["The bands, and so the gap, were made self-consistent with spin–orbit coupling, with no atom moved.", "The crystal has an inversion, which with time reversal keeps every level twofold, so no band's spins are split.", "The remaining notes are on the crystal's structure and ground state.", "The gap of a halide in r²SCAN is typically 25 to 35% too narrow, by our tests."], "structure": {"cell": {"a": 6.218, "c": 7.8}, "sites": [["Cs", "1a", 0, 0, 0], ["Cs", "2d", "1/3", "2/3", 0.321], ["Ba", "1b", 0, 0, 0.5], ["Mg", "2d", "1/3", "2/3", 0.8544], ["F", "3e", 0.5, 0, 0], ["F", "6i", 0.1851, 0.8149, 0.7022]], "relaxed_in": "r²SCAN", "starting_structure": "a calculated one from the Alexandria database"}, "values": {"r²SCAN_gap_without_the_coupling_eV": 7.67, "r²SCAN_gap_with_the_coupling_eV": 7.66, "valence_top_at": "K", "conduction_bottom_at": "Γ", "valence_spin_splitting_meV": 0, "valence_spin_splitting_coefficient_α_eV_Å": 0, "conduction_spin_splitting_meV": 0, "conduction_spin_splitting_coefficient_α_eV_Å": 0}, "ground_state": {"method": "r²SCAN", "program": "dft", "energy_above_hull_meV_per_atom": 44, "magnetic_order": "none"}, "notes_on_the_results": {"notes": ["Without the coupling, neither edge is a threefold level that lies clear of the other bands, so no split-off energy is given."]}, "run_times": {"this_property": ["r²SCAN+SOC single point with band energies (15 atoms, 36 k-points, with a search for the band edges over many further k-points): 16 s on 16 vCPUs (Intel Xeon)."]}}